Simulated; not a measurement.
{"molecule": "Sc(NHMe)3", "what": "How tris(methylamido)scandium ionises, takes up an electron and breaks into ions, in the gas", "formula": "C3H12N3Sc", "ligands": {"NHMe": "methylamido"}, "about": "Each species is calculated as one molecule in vacuum, in its lowest form found. Molecules are chosen to fill series, and some have never been made.", "series": ["The ions of M(NHMe)3, in the gas", "The ions of ScX3, in the gas", "The ions of ScH₃₋ₙ(NHMe)ₙ, in the gas", "The ions of ScCl₃₋ₙ(NHMe)ₙ, in the gas", "Ions by the loss of NHMe from M(NHMe)3, in the gas", "Ions by the loss of X from ScX3, in the gas"], "method": {"program": "PySCF 2.15.1, with density fitting. Our own code converges most of its orbitals, by direct minimisation, moves the atoms, and does some of its sums in a faster order.", "structures": "Relaxed in ωB97X-D3(BJ) and def2-TZVP (def2-SVP on C and H past 12 atoms), with core potentials beyond Kr, and with diffuse s and p functions for an anion. Differences of its forces gave the harmonic vibrations. Hirshfeld's charges and spins rest on spherical, spin-restricted Hartree–Fock atoms in their ground configurations, with fractional fillings.", "search": "A neutral's shapes, conformers and spins were searched with the learned potential OrbMol-v2, and then with DFT. Each ion was relaxed in its likely spins, first in def2-SVP, from the neutral's structure, from forms that the potential proposed and, with up to 8 atoms, from stretched and bent ones. It's the lowest form that any start reached, even if its bonds changed. Other isomers weren't searched for, and may lie lower.", "energies": "Differences of single points on those structures, with all electrons and scalar relativity (X2C), in x2c-TZVPPall with diffuse s, p and d functions (on H, x2c-TZVPall with a diffuse s). Each electronic state is the lowest found in ωB97X-D3(BJ), and the other methods start from it. Open shells are unrestricted, and so is a singlet where that was found to lower it. The main method is ωB97M-V, whose VV10 term is added after convergence, and B2GP-PLYP is a double hybrid. Each species has the spin that is lowest in ωB97M-V, unless all three other functionals put another lower. PBE0, and r²SCAN more so, tend to spread a hole or an extra electron too widely, which makes such ions too stable. An anion counts only if it holds its electron, in ωB97M-V and at its own structure, since the energy of one that doesn't depends on the basis.", "CCSD(T)": "On BHandHLYP's determinant of the same state, in x2c-QZVPPall with diffuse s to f functions (on H, x2c-TZVPPall with diffuse s and p). The empty orbitals are cut to the natural ones with fillings over about 10⁻⁴, and MP2 adds the rest. The valence is correlated, with the outer core of groups 1 to 12 and the filled d shell of groups 13 and 14. It isn't extrapolated to a complete basis.", "shared_terms": "Every method's value includes the same spin–orbit shift, from two-component X2C with Boettger's screening, in a split-valence basis, with 30% exact and 70% non-collinear Slater exchange, whose spin part is scaled where a transition metal's spin would otherwise change. In tests that scaling itself lowered a state by up to 0.14 eV (2% of an ionisation energy), and which states had it isn't recorded. The shift can also miss much of a degenerate level's lowering, which matters most in small radicals of heavy metals. Adiabatic values and thresholds are for 0 K, with the same unscaled zero-point energies. Vertical ones have none. An affinity is positive where the anion lies below the neutral.", "neutrals_whose_search_was_refined_in_PBE0-D3(BJ)_in_dft": ["Sc(NHMe)3", "Sc(NHMe)2", "NHMe"]}, "checks_against_measurements": ["On 24 measured vertical ionisation energies of transition metals' compounds (d⁰ and d¹⁰ halides and oxides, metallocenes and two carbonyls), ωB97M-V is off by a mean of 0.22 eV (2.3%), which passes the limit of 5% that was set beforehand, as do its trends. It had no case like this one, so this counts as unchecked.", "On 23 measured adiabatic ionisation energies of transition metals' compounds (small oxides, carbonyls, Cp compounds and three monofluorides), ωB97M-V is off by a mean of 0.22 eV (2.9%), which passes the limit of 5% that was set beforehand, as do its trends. It had no case like this one, so this counts as unchecked.", "On 36 measured adiabatic electron affinities of transition metals' compounds (mostly oxides and carbonyls, with only two halides), ωB97M-V is off by a mean of 0.20 eV (9.8%), which passes the limit of 12% that was set beforehand, as do its trends. It had no case like this one, so this counts as unchecked.", "On 14 measured vertical detachment energies (two thirds of them of metal halides' closed-shell anions), ωB97M-V is off by a mean of 0.13 eV (2.7%), but that is too few to judge. It gave no value for 1 more. Its mean signed error is -2.0%, and its largest is 0.22 eV. Its differences between related molecules are 17% off, and 5 of the 5 that are clearly not zero have the right sign. The other methods' mean errors are PBE0-D3(BJ) 11.1% on 14, r²SCAN-D4 15.0% on 14, B2GP-PLYP-D3(BJ) 5.4% on 14, CCSD(T) 1.2% on 14.", "On 16 measured thresholds of dissociative ionisation (of halomethanes, three hydrides and three carbonyls), ωB97M-V is off by a mean of 0.25 eV (2.1%), which passes the limit of 3% that was set beforehand, as do its trends. It had no case like this one, so this counts as unchecked.", "Vertical affinities and the other thresholds have no check of their own."], "check_of_the_search": "120 of these molecules, of up to 25 atoms, were drawn at random and calculated again from other starts, with twice the search. Of 63 main-group ones, 59 kept their ionisation energies and adiabatic affinity within 0.05 eV (about 0.5% of an ionisation energy), and in 1 a value changed by over 0.2 eV or only one search found the ion. Of 57 with a transition metal, 54 kept their ionisation energies and adiabatic affinity within 0.05 eV (about 0.5% of an ionisation energy), and in none a value changed by over 0.2 eV or only one search found the ion.", "check_in_a_second_code": "Psi4 1.11 repeated ωB97M-V's single points for 56 small molecules drawn at random, from its own first guess and with no search for the electronic state. Of 99 adiabatic ionisation energies and affinities, 88 agree within 0.02 eV (about 0.2% of an ionisation energy, or 1% of an affinity), and 9 differ by over 0.1 eV. In 8 of those Psi4's total energies are the higher, as they would be if it stopped in a higher state. The median difference is 0.3 meV. ", "ionisation": {"vertical_ionisation_energy": {"eV": {"ωB97M-V": 8.14, "PBE0-D3(BJ)": 7.57, "r²SCAN-D4": 7.23, "B2GP-PLYP-D3(BJ)": 8.13, "CCSD(T)": 8.22}, "agreement": "They agree on its sign, and span 0.99 eV (12% of ωB97M-V's).", "of_which_eV": {"spin–orbit": 0.0}}, "adiabatic_ionisation_energy": {"eV": {"ωB97M-V": 7.56, "PBE0-D3(BJ)": 7.41, "r²SCAN-D4": 7.27, "B2GP-PLYP-D3(BJ)": 7.57, "CCSD(T)": 7.67}, "agreement": "They agree on its sign, and span 0.40 eV (5% of ωB97M-V's).", "of_which_eV": {"zero-point": -0.03, "spin–orbit": 0.0}}, "the_ion's_relaxation_from_the_neutral's_structure_in_ωB97M-V_eV": -0.56, "the_orbital_that_is_emptied_in_ωB97M-V": {"percent_on": {"N 2p": 81, "H 1s": 11, "Sc 3d": 4}, "rms_radius_Å": 1.7, "without_that_electron_it_is_a": "doublet"}}, "attachment": {"adiabatic_electron_affinity": {"eV": {"ωB97M-V": -0.01, "PBE0-D3(BJ)": 0.14, "r²SCAN-D4": 0.2, "B2GP-PLYP-D3(BJ)": 0.08, "CCSD(T)": 0.18}, "agreement": "They leave its sign open, as one is within 0.05 eV of zero, and span 0.21 eV.", "of_which_eV": {"zero-point": 0.07, "spin–orbit": 0.0}}, "anion's_vertical_detachment_energy": {"eV": {"ωB97M-V": 0.33, "PBE0-D3(BJ)": 0.49, "r²SCAN-D4": 0.48, "B2GP-PLYP-D3(BJ)": 0.42, "CCSD(T)": 0.5}, "agreement": "They agree on its sign, and span 0.17 eV (52% of ωB97M-V's).", "of_which_eV": {"spin–orbit": 0.0}}, "the_extra_electron's_orbital_in_the_relaxed_anion_in_ωB97M-V": {"percent_on": {"Sc 4s": 36, "Sc 3d": 24, "beyond the free atoms' filled and partly filled shells": 34}, "rms_radius_Å": 2.9, "without_that_electron_it_is_a": "singlet"}, "notes": ["At the neutral's structure, Sc(NHMe)3⁻ isn't bound in these calculations, so no vertical affinity is given.", "In ωB97M-V the anion lies above the neutral and a free electron, so it's at best metastable."]}, "breaking": {"a_threshold_is": "The least energy that an electron has to bring, for two parts at rest in their lowest forms. An ion can appear later than that, since no barrier or rate of breaking is calculated, and attachment happens only at the molecule's resonances, which aren't calculated either. A negative threshold means that the step gives out energy. To break a bond into neutrals or an ion pair, an electron usually has to excite the molecule first, which can take several eV more than the energy given. Only the breaks that are listed were calculated, and another, such as one within a ligand or the loss of H2 or HX, may need less.", "breaks": [{"parts": [{"species": "Sc(NHMe)2", "name": "bis(methylamido)scandium", "spins": {"Sc(NHMe)2": "doublet", "Sc(NHMe)2⁺": "singlet", "Sc(NHMe)2⁻": "singlet"}, "in_ωB97M-V_eV": {"adiabatic ionisation energy": 5.45, "adiabatic electron affinity": 0.65}}, {"species": "NHMe", "name": "methylaminyl radical", "spins": {"NHMe": "doublet", "NHMe⁺": "singlet", "NHMe⁻": "singlet"}, "in_ωB97M-V_eV": {"adiabatic ionisation energy, to NHMe⁺ (rearranged)": 5.94, "adiabatic electron affinity": 0.39}, "notes": ["NHMe⁺ has 1 stretched or broken C–H bond (2.00 Å) and 1 new N–H contact at a bonding distance (1.02 Å).", "In the search's def2-SVP, the lowest form with the neutral's bonds is a triplet 3.9 eV higher, which may not be a minimum."]}], "thresholds": [{"bond dissociation energy at 0 K": "Sc(NHMe)3 → Sc(NHMe)2 + NHMe", "eV": {"ωB97M-V": 4.01, "PBE0-D3(BJ)": 3.84, "r²SCAN-D4": 3.8, "B2GP-PLYP-D3(BJ)": 4.02, "CCSD(T)": 4.09}, "agreement": "They agree on its sign, and span 0.29 eV (7% of ωB97M-V's).", "of_which_eV": {"zero-point": -0.13, "spin–orbit": 0.0}}, {"dissociative ionisation": "e⁻ + Sc(NHMe)3 → Sc(NHMe)2⁺ + NHMe + 2 e⁻", "eV": {"ωB97M-V": 9.45, "PBE0-D3(BJ)": 9.32, "r²SCAN-D4": 9.18, "B2GP-PLYP-D3(BJ)": 9.53, "CCSD(T)": 9.68}, "agreement": "They agree on its sign, and span 0.50 eV (5% of ωB97M-V's).", "of_which_eV": {"zero-point": -0.1, "spin–orbit": 0.0}, "dissociation_energy_of_Sc(NHMe)3⁺_into_these_in_ωB97M-V_eV": 1.9}, {"dissociative ionisation": "e⁻ + Sc(NHMe)3 → Sc(NHMe)2 + NHMe⁺ (rearranged) + 2 e⁻", "eV": {"ωB97M-V": 9.95, "PBE0-D3(BJ)": 9.94, "r²SCAN-D4": 10.0, "B2GP-PLYP-D3(BJ)": 9.98, "CCSD(T)": 10.05}, "agreement": "They agree on its sign, and span 0.11 eV (1% of ωB97M-V's).", "of_which_eV": {"zero-point": 0.02, "spin–orbit": 0.0}, "dissociation_energy_of_Sc(NHMe)3⁺_into_these_in_ωB97M-V_eV": 2.4}, {"dissociative attachment": "e⁻ + Sc(NHMe)3 → Sc(NHMe)2⁻ + NHMe", "eV": {"ωB97M-V": 3.36, "PBE0-D3(BJ)": 3.28, "r²SCAN-D4": 3.3, "B2GP-PLYP-D3(BJ)": 3.4, "CCSD(T)": 3.28}, "agreement": "They agree on its sign, and span 0.12 eV (4% of ωB97M-V's).", "of_which_eV": {"zero-point": -0.18, "spin–orbit": 0.0}, "dissociation_energy_of_Sc(NHMe)3⁻_into_these_in_ωB97M-V_eV": 3.36}, {"dissociative attachment": "e⁻ + Sc(NHMe)3 → Sc(NHMe)2 + NHMe⁻", "eV": {"ωB97M-V": 3.62, "PBE0-D3(BJ)": 3.57, "r²SCAN-D4": 3.55, "B2GP-PLYP-D3(BJ)": 3.66, "CCSD(T)": 3.65}, "agreement": "They agree on its sign, and span 0.11 eV (3% of ωB97M-V's).", "of_which_eV": {"zero-point": -0.18, "spin–orbit": 0.0}, "dissociation_energy_of_Sc(NHMe)3⁻_into_these_in_ωB97M-V_eV": 3.62}, {"ion pair": "e⁻ + Sc(NHMe)3 → Sc(NHMe)2⁺ + NHMe⁻ + e⁻", "eV": {"ωB97M-V": 9.07, "PBE0-D3(BJ)": 9.05, "r²SCAN-D4": 8.92, "B2GP-PLYP-D3(BJ)": 9.17, "CCSD(T)": 9.25}, "agreement": "They agree on its sign, and span 0.33 eV (4% of ωB97M-V's).", "of_which_eV": {"zero-point": -0.16, "spin–orbit": 0.0}}]}], "notes": ["In ωB97M-V the lowest dissociative ionisation here is e⁻ + Sc(NHMe)3 → Sc(NHMe)2⁺ + NHMe + 2 e⁻, at 9.45 eV. It's the lowest in the other methods too.", "In ωB97M-V the lowest dissociative attachment here is e⁻ + Sc(NHMe)3 → Sc(NHMe)2⁻ + NHMe, at 3.36 eV. It's the lowest in the other methods too."]}, "structures": [{"species": "Sc(NHMe)3", "spin": "singlet", "in_ωB97X-D3(BJ)": {"parts": [{"part": "Sc", "count": 1, "Hirshfeld_charge_e": 0.71}, {"part": "NHMe", "count": 3, "distances_Å": {"Sc–N": 1.999}, "Hirshfeld_charge_e": -0.24}], "angles_degrees": {"N–Sc–N": [119, 123]}, "zero_point_energy_eV": 4.355, "atoms_Å": "Sc 0.000 0.000 0.000; C -2.633 -0.580 1.637; N -1.226 -0.817 1.351; H -3.262 -1.480 1.496; H -3.031 0.192 0.956; H -2.810 -0.213 2.667; H -0.862 -1.527 1.979; C -1.909 2.012 -1.456; N -0.595 1.407 -1.295; H -2.347 1.836 -2.457; H -1.907 3.105 -1.284; H -2.614 1.580 -0.725; H 0.054 1.803 -1.966; C 2.888 -0.090 -0.996; N 1.900 -0.609 -0.061; H 3.301 -0.866 -1.668; H 2.424 0.673 -1.648; H 3.743 0.404 -0.496; H 2.314 -1.310 0.542"}}, {"species": "Sc(NHMe)3⁺", "spin": "doublet", "⟨S²⟩_in_ωB97M-V": 0.75, "starts_relaxed": {"by the learned potential": 27, "by DFT": 3}, "in_ωB97X-D3(BJ)": {"parts": [{"part": "Sc", "count": 1, "Hirshfeld_charge_e": 0.8, "Hirshfeld_spin": 0.03}, {"part": "NHMe", "count": 2, "distances_Å": {"Sc–N": 1.928}, "Hirshfeld_charge_e": -0.09, "Hirshfeld_spin": 0.01}, {"part": "NHMe", "count": 1, "distances_Å": {"Sc–N": 2.27}, "Hirshfeld_charge_e": 0.35, "Hirshfeld_spin": 0.95}], "angles_degrees": {"N–Sc–N": [108, 109, 123]}, "zero_point_energy_eV": 4.328, "atoms_Å": "Sc 0.000 0.000 0.000; C -2.565 -0.435 1.022; N -1.202 -0.205 1.493; H -2.976 -1.406 1.347; H -2.583 -0.455 -0.094; H -3.272 0.358 1.321; H -1.125 -0.245 2.501; C -1.666 2.686 -0.806; N -0.773 1.684 -1.311; H -2.551 2.771 -1.469; H -1.174 3.678 -0.842; H -1.982 2.460 0.220; H -0.486 1.915 -2.264; C 2.541 0.154 -1.109; N 1.904 0.179 0.205; H 3.247 -0.684 -1.231; H 1.768 0.015 -1.902; H 3.064 1.093 -1.359; H 2.571 0.244 0.963"}}, {"species": "Sc(NHMe)3⁻", "spin": "doublet", "⟨S²⟩_in_ωB97M-V": 0.75, "starts_relaxed": {"by the learned potential": 27, "by DFT": 3}, "in_ωB97X-D3(BJ)": {"parts": [{"part": "Sc", "count": 1, "Hirshfeld_charge_e": 0.1, "Hirshfeld_spin": 0.89}, {"part": "NHMe", "count": 3, "distances_Å": {"Sc–N": 2.04}, "Hirshfeld_charge_e": -0.36, "Hirshfeld_spin": 0.04}], "angles_degrees": {"N–Sc–N": [108, 111, 112]}, "zero_point_energy_eV": 4.283, "atoms_Å": "Sc 0.000 0.000 0.000; C -2.272 0.454 2.086; N -0.892 0.096 1.832; H -2.853 -0.334 2.613; H -2.796 0.629 1.128; H -2.392 1.389 2.679; H -0.393 -0.064 2.698; C -1.104 2.915 -0.574; N -0.457 1.702 -1.027; H -2.085 3.110 -1.060; H -0.490 3.831 -0.721; H -1.300 2.845 0.511; H -0.278 1.744 -2.025; C 3.119 0.589 -0.183; N 2.014 -0.279 0.164; H 3.768 0.188 -0.993; H 2.727 1.555 -0.544; H 3.791 0.823 0.673; H 2.357 -1.185 0.471"}}], "run_times": ["ωB97X-D3(BJ) relaxations of a neutral species, with its vibrations, and its single points in four functionals and with spin–orbit coupling, and its ions at that structure, its Hartree–Fock orbitals and its dipole in small fields, in PySCF (19 atoms): 943 s on 8 vCPUs (AMD EPYC).", "CCSD(T) in a quadruple-zeta basis, in PySCF, 5 runs (19 atoms): 1,363 to 13,818 s each on 32 vCPUs (AMD EPYC, Intel Xeon).", "search over the ions' shapes, conformers and spins, with the learned potential OrbMol-v2, 3 runs (6 to 19 atoms): 38 to 106 s each on 4 vCPUs (AMD EPYC).", "ωB97X-D3(BJ) relaxations of a cation, with its vibrations, and its single points in four functionals and with spin–orbit coupling, in PySCF (19 atoms): 1,783 s on 8 vCPUs (AMD EPYC).", "ωB97X-D3(BJ) relaxations of an anion, with its vibrations, and its single points in four functionals and with spin–orbit coupling, in PySCF (19 atoms): 936 s on 8 vCPUs (AMD EPYC).", "ωB97X-D3(BJ) relaxations of a neutral species, with its vibrations, and its single points in four functionals and with spin–orbit coupling, and its ions at that structure, its Hartree–Fock orbitals and its dipole in small fields, in PySCF, 2 runs (6 to 13 atoms): 126 to 967 s each on 4 vCPUs (AMD EPYC).", "CCSD(T) in a quadruple-zeta basis, in PySCF, 6 runs (13 atoms): 206 to 1,756 s each on 16 vCPUs (AMD EPYC, Intel Xeon).", "ωB97X-D3(BJ) relaxations of a cation, with its vibrations, and its single points in four functionals and with spin–orbit coupling, in PySCF, 2 runs (6 to 13 atoms): 101 to 887 s each on 4 vCPUs (AMD EPYC).", "ωB97X-D3(BJ) relaxations of an anion, with its vibrations, and its single points in four functionals and with spin–orbit coupling, in PySCF, 2 runs (6 to 13 atoms): 78 to 1,727 s each on 4 vCPUs (AMD EPYC).", "CCSD(T) in a quadruple-zeta basis, in PySCF, 3 runs (6 atoms): 19 to 38 s each on 4 vCPUs (AMD EPYC)."]}